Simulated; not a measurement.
{"formula": "PdSeO3", "space_group": "C2/m", "property": "point defect", "of": {"defect": "Nd on Pd's site"}, "method": {"name": "DD-RSH-CAM supercell at one k-point, with the atoms held where r²SCAN+rVV10 left them after a search in PBEsol, and corrected for its size, with the 4f electrons of Nd held in the core, as many as Nd³⁺ has", "program": "VASP 6.6.1, with our DFT code for the band gap and the permittivities, and pydefect 0.10.1 for the correction", "known_error": "This sort of defect wasn't checked systematically, but donors' levels deeper than 0.1 eV were 0.4 eV from measured ones on average, and anion vacancies' 0.2 eV; any level at which the 4f shell of Nd gains or loses an electron is missing, and so is any charge that needs one."}, "notes": ["Charges from +1 to −1 were calculated, in a supercell of 50 atoms whose images lie 9.7 Å apart. There, at one mean-value k-point, away from Γ, VASP relaxed eleven defect structures with PBEsol, and then, with r²SCAN+rVV10, the best at each charge that the defect held. A relaxation stops, often at its first step in the second functional, once it is predicted to gain under 4 meV more in the first or 8 meV in the second, and that gain is counted. One that runs out of steps may have up to 50 meV left. The size correction (after Kumagai and Oba) uses a static permittivity of 5.1 to 7.6 by axis.", "Only the nearest neighbours are listed, so longer bonds may be left out."], "caution": "Some of these results are doubtful; see the notes after them.", "structure": {"cell": {"a": 6.582, "b": 7.082, "c": 7.017, "beta": 117.35}, "sites": [["Pd", "4e", 0.25, 0.25, 0], ["Se", "4i", 0.1691, 0, 0.3556], ["O", "4i", 0.1136, 0, 0.8655], ["O", "8j", 0.2244, 0.3083, 0.7096]], "relaxed_in": "r²SCAN+rVV10", "starting_structure": "a calculated one from the Materials Project"}, "values": {"host_band_gap_eV": 3.73, "stable_charges": [1, 0], "further_charges_may_be_stable": true, "transition_levels": [{"charges": "+1/0", "above_valence_band_eV": 2.27, "below_conduction_band_eV": 1.46}]}, "ground_state": {"method": "r²SCAN+rVV10", "program": "our DFT code", "energy_above_hull_meV_per_atom": 7, "magnetic_order": "none"}, "notes_on_the_results": {"notes": ["VASP then ran DD-RSH-CAM on two of the defect's structures and on the perfect cell, with the atoms held. Those are the states that were stable in r²SCAN or might become so, and the hybrid hasn't tested any other charge. The valence-band top is the perfect cell's highest level, moved by r²SCAN's step from its k-point to the true top, and the gap of 3.7 eV is DD-RSH-CAM's by our DFT code. DD-RSH-CAM's share of exact exchange falls from 100% at short range to 20% at long range, which is the inverse of the crystal's electronic permittivity, and is half way between at 0.4 Å. Where a band edge is made of d levels whose shell isn't full, DD-RSH-CAM's gap can be far too wide: by 1 to 3 eV in the monoxides from MnO to NiO (Liu et al., 2020, J. Phys.: Condens. Matter 32, 015502). In our tests it is 0.7 eV too wide in TiO₂, whose shell is empty, and in LiCoO₂, whose cobalt has no moment, it is 6.5 eV where HSE06 gives 4.2.", "As the Fermi level rises through the gap, the defect's charge goes from +1 to 0. (+1/0) lies 2.27 eV above the valence-band top and 1.46 eV below the conduction-band bottom. No negative state was found to be stable in the gap (but no starting structure put a second electron into the first one's distortion).", "Counting from the valence-band top, the study from r²SCAN+rVV10's energies, in HSE06's gap of 2.2 eV, has (+1/0) at 1.54 eV. That puts (+1/0) 0.65 eV below HSE06's conduction-band bottom. That study's energy at a charge of 0 isn't plain r²SCAN's, whose self-interaction tends to spread a carrier. The trapped electron's energy is taken from its orbital, as calculated in the same structure without that carrier. Not all of that study's levels are settled.", "At a charge of +1, it has 5 O at 2.27 to 2.50 Å, where Pd had 4 O at 2.01 Å, and lies 0.9 Å off the site. At a charge of 0, with one unpaired electron and 78% of the atoms' spin on one Pd, it has 5 O at 2.27 to 2.45 Å, where Pd had 4 O at 2.01 Å, and lies 1.0 Å off the site.", "At a charge of 0, DD-RSH-CAM leaves a force of 1.1 eV/Å, net of any in the perfect cell, on an atom, so that state might gain up to some tenths of an eV by relaxing. With self-interaction taken out, the study in r²SCAN traps an electron 0.65 eV from the conduction-band bottom, at a charge of 0. Methods can differ by half an eV or more on such a carrier, even on one structure.", "The 4f electrons of Nd are held in the core, so any band edge, level or trapping that they would bring is left out. At a charge of −1 the extra electrons spread widely from each of the search's usual starting structures that settled in PBEsol, whose conduction band lies too low. So four distorted starting structures were relaxed again at a k-point where that band lies 0.23 eV higher. None gave a settled structure with those electrons localised in the gap. A DX centre isn't ruled out.", "The remaining notes are on the crystal's structure and ground state.", "In our tests on compounds of Rh, Ir, Pd, Pt or Au with oxygen or a halogen, so narrow a gap in r²SCAN+rVV10 was typically 45 to 65% narrower than HSE06's, which may itself be too wide."]}, "run_times": {"this_property": ["Our DFT code, r²SCAN DFPT permittivity and Born charges with their ground state (10 atoms, 288 k-points, further k-points of its own for the field's response): 62 s on 16 vCPUs (AMD EPYC).", "Our DFT code, RPA@r²SCAN dielectric matrix at one q-point with its ground state (10 atoms, 9 k-points, 1,304 empty bands, 150 eV screening cutoff): 19 s on 16 vCPUs (AMD EPYC).", "Our DFT code, DD-RSH-CAM single point (10 atoms, 128 k-points): 76 s on 16 vCPUs (AMD EPYC).", "Our DFT code, DD-RSH-CAM's screened stand-in single point with band energies (10 atoms, 128 k-points, bands at 2 k-points): 99 s on 16 vCPUs (AMD EPYC).", "Our DFT code, r²SCAN single point, 2 runs (10 atoms): 7 s (64 k-points) and 10 s (288 k-points) on 4 vCPUs (AMD EPYC).", "Our DFT code, r²SCAN single point with band energies (10 atoms, 144 k-points, bands at 258 k-points): 8 s on 16 vCPUs (AMD EPYC).", "Our DFT code, r²SCAN single point with band energies, 2 runs (10 atoms, 144 k-points): 7 s (bands at 22 k-points) and 11 s (bands at 4 k-points) on 4 vCPUs.", "Our DFT code, HSE06 single point with band energies (10 atoms, 128 k-points, bands at 2 k-points): 52 s on 16 vCPUs (AMD EPYC).", "Our DFT code, r²SCAN DFPT Γ-point phonons, permittivity and Born charges with their ground state (10 atoms, 288 k-points, further k-points of its own for the field's response): 3.7 min on 16 vCPUs (Intel Xeon).", "pydefect, finite-size charge corrections, 20 runs: 2 to 4 s each on 4 vCPUs, summing to 49 s.", "Its runs, timed or not, include those on the perfect crystal, and the semilocal search for the defect's structures."]}}